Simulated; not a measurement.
{"title": "Ir dissolved in TaC", "series": ["Guests in TaC, between the sites", "Guests in TaC, on the C site", "Guests in TaC, on the Ta site", "Ir in conducting carbides, between the sites", "Ir in conducting carbides, on a metal's site", "Ir in conducting carbides, on a non-metal's site"], "method": "Plane-wave PAW DFT in our DFT code, in a neutral periodic cell of the ideal crystal, of fixed size, at 0 K, with no zero-point energy or spin–orbit coupling. The learned potential PET-OMat-S 1.0 proposed starting structures, and gives none of the values. r²SCAN relaxed them with quicker settings: a 2×2×2 k-mesh, a smearing of 0.2 eV, coarser grids, larger cores for a host's late metals, and plane waves that fade out around 390 eV. r²SCAN's energies are single points at those structures, on a 5×5×5 mesh (interpolated from a coarser one) with that cutoff at 570 eV and a search for lower electronic and magnetic states, and are extrapolated from a smearing of 0.1 eV to none. PBEsol, RPBE and optB86b-vdW gave single points on the coarse mesh, with spin only where r²SCAN has moments and with those structures stretched to each one's own lattice, and take r²SCAN's correction for the mesh. Tantalum has 13 valence electrons.", "definitions": "A solution energy is that of putting one guest atom in the crystal, and is positive where that costs energy. The guest comes from face-centred cubic Ir. A removed host atom goes to a reservoir at either of two limits. Each is where the host meets that pure element (body-centred cubic Ta; diamond) or, if that comes first, where the other element's vacancies cost nothing. Each method has its own limits, which are named as in r²SCAN. These are outer bounds, which ignore antisites, the host's other compounds and any that the guest would form. A relaxation volume is by how much the defect would swell a free crystal, from the cell's pressure. The strain energy is roughly what that swelling would take off the solution energy, and hasn't been taken off. A route's highest saddle includes the making of any vacancy, and so is its activation energy in equilibrium, along its easiest direction. Routes and sites that aren't listed aren't compared, and may be lower.", "known_errors": "These solution energies haven't been checked against measurements. Interstitials' barriers in compounds haven't been checked against measurements. In compounds, activation energies were on average 51% off the measured ones, and 9 of 10 were too high. That misses our mark for the values. In tests, a final mesh 1.6 times as dense moved 9 solution energies by 0.03 eV on average (0.9% of their size, and 0.06 eV at most). Cells of twice the size moved 15 solution energies by 0.05 eV on average (1.4% of their size, and 0.19 eV at most). VASP in our DFT code's place moved 9 solution energies by 0.01 eV on average (0.3% of their size, and 0.03 eV at most).", "host": {"name": "TaC", "structure": "rock salt", "space_group": "Fm-3m (225)", "r²SCAN lattice constants, Å": [4.462, 4.462, 4.462], "r²SCAN bulk modulus, GPa": 336, "supercell": "128 sites, at least 12.62 Å from their images", "formation energy, eV per atom": {"r²SCAN": -0.74, "PBEsol": -0.68, "RPBE": -0.65, "optB86b-vdW": -0.7}, "r²SCAN mean Bader charges, e": {"Ta": 2.0, "C": -2.0}, "r²SCAN chemical potentials, in eV from the pure elements'": {"Ta-rich (where C vacancies cost nothing)": {"Ta": -0.85, "C": -0.63}, "C-rich": {"Ta": -1.48, "C": 0.0}}}, "sites": {"on the Ta site": {"solution energy, eV": {"against pure Ta": {"r²SCAN": 4.34, "PBEsol": 4.41, "RPBE": 4.24, "optB86b-vdW": 4.34}, "Ta-rich (where C vacancies cost nothing)": {"r²SCAN": 3.49, "PBEsol": 3.47, "RPBE": 3.35, "optB86b-vdW": 3.55}, "C-rich": {"r²SCAN": 2.86, "PBEsol": 3.04, "RPBE": 2.94, "optB86b-vdW": 2.95}}, "agreement": "r²SCAN, PBEsol, RPBE and optB86b-vdW put its value against pure Ta from 4.24 to 4.41 eV, a spread of 4% of r²SCAN's value.", "in r²SCAN": {"guest's nearest atoms' distances, Å": {"C": [2.23, 2.23, 2.23, 2.23, 2.23, 2.23]}, "guest's Bader charge, e": 0.58, "guest's Bader volume, Å³": 13.9, "guest's moment, μB": 0.0, "relaxation volume, Å³": -0.6, "those distances in the perfect crystal, Å": {"C": [2.23, 2.23, 2.23, 2.23, 2.23, 2.23]}, "guest's distance from the site, Å": 0.0, "largest move of a host atom, Å": 0.07, "strain energy of the fixed cell, eV": 0.0, "atoms around the guest (x y z from it, Å)": "C 0.00 0.00 -2.23; C -2.23 0.00 0.00; C 0.00 2.23 0.00; C 0.00 -2.23 0.00; C 2.23 0.00 0.00; C 0.00 0.00 2.23; Ta -2.23 0.00 -2.22; Ta 0.01 -2.23 -2.22; Ta 2.23 2.23 0.00; Ta -2.23 -2.23 0.01; Ta 0.00 2.23 2.23; Ta 2.23 0.00 2.23; Ta 0.00 2.24 -2.23; Ta 2.24 0.00 -2.23; Ta -2.23 2.24 0.00; Ta 2.24 -2.24 0.00; Ta -2.24 0.00 2.24; Ta 0.00 -2.24 2.24"}}, "on the C site": {"solution energy, eV": {"against pure C": {"r²SCAN": 4.93, "PBEsol": 5.04, "RPBE": 4.82, "optB86b-vdW": 4.9}, "Ta-rich (where C vacancies cost nothing)": {"r²SCAN": 4.3, "PBEsol": 4.61, "RPBE": 4.41, "optB86b-vdW": 4.3}, "C-rich": {"r²SCAN": 4.93, "PBEsol": 5.04, "RPBE": 4.82, "optB86b-vdW": 4.9}}, "agreement": "r²SCAN, PBEsol, RPBE and optB86b-vdW put its value against pure C from 4.82 to 5.04 eV, a spread of 4% of r²SCAN's value.", "in r²SCAN": {"guest's nearest atoms' distances, Å": {"Ta": [2.45, 2.45, 2.45, 2.45, 2.45, 2.45], "C": [3.19, 3.19, 3.19, 3.19, 3.19, 3.19, 3.19, 3.19, 3.19, 3.19, 3.19, 3.19]}, "guest's Bader charge, e": -1.56, "guest's Bader volume, Å³": 18.3, "guest's moment, μB": 0.0, "relaxation volume, Å³": 15.0, "those distances in the perfect crystal, Å": {"Ta": [2.23, 2.23, 2.23, 2.23, 2.23, 2.23]}, "guest's distance from the site, Å": 0.0, "largest move of a host atom, Å": 0.22, "strain energy of the fixed cell, eV": 0.17, "atoms around the guest (x y z from it, Å)": "Ta -2.45 0.00 0.00; Ta 0.00 0.00 -2.45; Ta 0.00 2.45 0.00; Ta 0.00 0.00 2.45; Ta 2.45 0.00 0.00; Ta 0.00 -2.45 0.00; C -2.25 0.00 -2.25; C 2.25 2.25 0.00; C 0.00 2.25 -2.25; C -2.25 -2.25 0.00; C 0.00 2.25 2.25; C 0.00 -2.25 -2.25; C -2.25 2.25 0.00; C 2.25 0.00 2.25; C 2.25 0.00 -2.25; C -2.25 0.00 2.25; C 2.25 -2.25 0.00; C 0.00 -2.25 2.25"}}, "added, as an interstitial": {"solution energy, eV": {"r²SCAN": 9.19, "PBEsol": 9.22, "RPBE": 8.87, "optB86b-vdW": 9.08}, "agreement": "r²SCAN, PBEsol, RPBE and optB86b-vdW put it from 8.87 to 9.22 eV, a spread of 4% of r²SCAN's value.", "in r²SCAN": {"form": "The guest is on a site of C, 0.05 Å from its centre. An atom of C (2.0 Å from the guest) lies off the sites, 1.43 Å from an atom of C.", "guest's nearest atoms' distances, Å": {"C": [2.0], "Ta": [2.43, 2.47, 2.47, 2.47, 2.52, 2.52]}, "guest's Bader charge, e": -1.26, "guest's Bader volume, Å³": 17.3, "guest's moment, μB": 0.0, "relaxation volume, Å³": 23.9, "atoms around the guest (x y z from it, Å)": "C 0.63 1.34 1.34; Ta -2.43 -0.05 -0.05; Ta 0.00 -0.05 -2.47; Ta 0.00 -2.47 -0.05; Ta 2.47 -0.01 -0.01; Ta -0.12 2.51 -0.21; Ta -0.12 -0.22 2.51; C -0.07 2.22 2.22; C -2.27 2.23 -0.04; C -2.27 -0.04 2.23; C 2.24 -0.03 -2.28; C 2.24 -2.28 -0.03; C -2.26 -0.04 -2.29; C -2.26 -2.29 -0.04; C -0.01 2.23 -2.33; C -0.01 -2.33 2.23; C 0.00 -2.29 -2.29; C 2.33 2.27 -0.11; C 2.33 -0.11 2.27", "strain energy of the fixed cell, eV": 0.42}}}, "compared": {"Ta-rich (where C vacancies cost nothing)": {"lowest of these sites": {"r²SCAN": "Ta site", "PBEsol": "Ta site", "RPBE": "Ta site", "optB86b-vdW": "Ta site"}, "each route's highest saddle over the guest on its lowest site, eV": {"as an interstitial": {"r²SCAN": 7.5, "PBEsol": 7.77, "RPBE": 7.37, "optB86b-vdW": 7.47}, "by Ta vacancies": {"r²SCAN": 6.91, "PBEsol": 7.76, "RPBE": 6.55, "optB86b-vdW": 7.45}, "by C vacancies": {"r²SCAN": 3.77, "PBEsol": 3.95, "RPBE": 3.71, "optB86b-vdW": 3.65}}, "lowest of these routes": {"r²SCAN": "by C vacancies", "PBEsol": "by C vacancies", "RPBE": "by C vacancies", "optB86b-vdW": "by C vacancies"}}, "C-rich": {"lowest of these sites": {"r²SCAN": "Ta site", "PBEsol": "Ta site", "RPBE": "Ta site", "optB86b-vdW": "Ta site"}, "each route's highest saddle over the guest on its lowest site, eV": {"as an interstitial": {"r²SCAN": 8.13, "PBEsol": 8.2, "RPBE": 7.78, "optB86b-vdW": 8.07}, "by Ta vacancies": {"r²SCAN": 6.28, "PBEsol": 7.33, "RPBE": 6.14, "optB86b-vdW": 6.85}, "by C vacancies": {"r²SCAN": 5.66, "PBEsol": 5.24, "RPBE": 4.96, "optB86b-vdW": 5.44}}, "lowest of these routes": {"r²SCAN": "by C vacancies", "PBEsol": "by C vacancies", "RPBE": "by C vacancies", "optB86b-vdW": "by C vacancies"}}}, "run_times": ["r²SCAN relaxation of the perfect supercell, in our DFT code (128 atoms): 65 s on 16 vCPUs (AMD EPYC).", "r²SCAN single points at the full cutoff, on the fine mesh with a search for lower electronic states, and on the coarse mesh, in our DFT code (128 atoms): 830 s on 32 vCPUs (Intel Xeon).", "single points in PBEsol, RPBE, optB86b-vdW, in our DFT code (128 atoms): 298 s on 8 vCPUs (AMD EPYC).", "relaxations of a reference crystal or molecule in each functional, in our DFT code, 8 runs (1 to 8 atoms): 8 to 24 s each on 8 vCPUs (AMD EPYC).", "a search for single sites' forms with the learned potential PET-OMat-S 1.0, which only proposes structures, 2 runs (128 atoms): 65 to 66 s each on 4 vCPUs (Intel Xeon).", "r²SCAN relaxations of one site, in our DFT code, 2 runs (128 atoms): 210 to 215 s each on 8 vCPUs (AMD EPYC 9755).", "r²SCAN single points at the full cutoff, on the fine mesh with a search for lower electronic states, and on the coarse mesh, in our DFT code, 5 runs (128 to 129 atoms): 40 to 45 s each on one H100.", "single points in PBEsol, RPBE, optB86b-vdW, in our DFT code, 3 runs (128 to 129 atoms): 12 to 28 s each on one H100.", "a search for forms and paths with the learned potential PET-OMat-S 1.0, which only proposes structures (129 atoms): 745 s on 8 vCPUs (AMD EPYC).", "a stretch of the search for the lowest path, which is many r²SCAN relaxations and elastic bands, in our DFT code (129 atoms): 319 s on one H100."]}